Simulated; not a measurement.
{"formula": "CsNpVI6", "space_group": "P312", "property": "magnetic ground state among collinear orders", "method": {"name": "r²SCAN+U+rVV10 (U = 1 eV on V)", "program": "dft", "known_error": "On oxides and halides with a U in our tests, it told rightly whether a magnet has a net moment or is an antiferromagnet in 158 of 184, missed measured ordered moments by 0.3 μB on average, and gave an order to 10 of 11 that really have none."}, "notes": ["The moments are spins alone, and a site's is that within a sphere whose radius is about 0.4 of its atom's shortest bond.", "A partly filled 5f shell has several states in r²SCAN, and a calculation can end in one that is up to 0.1 eV per atom above the lowest, with another gap and another ranking of the magnetic orders.", "The moments on neptunium are the spins alone, without the orbital moment, which opposes the spin and is usually as large or larger. The real moments on neptunium, and their order, may be quite different, or they may vanish.", "The fillings of the 5f orbitals in these states weren't compared, so some of the difference between them may not be a coupling of the spins.", "r²SCAN puts the filled 5f levels of neptunium too high and the empty ones too low, so the real gap may be much wider than r²SCAN's, as it was by 1.5 to 2 eV in our tests of three dioxides.", "The ground state leaves out spin–orbit coupling, which may narrow its gap."], "caution": "Some of these results are doubtful; see the notes after them.", "values": {"magnetic_order": "ferrimagnetic", "kind_of_order_is_decided_in_this_method": true, "net_moment_μB_per_formula_unit": 1.0, "magnetisation_T": 0.027, "site_moments_μB": {"Np": 3.83, "V": -2.7}, "list_of_orders": [{"order": "the ground state's order (spins opposed in all of the Np–V pairs at 4.37 Å and none of the Np–Np pairs at 8.77 Å)", "energy_meV_per_magnetic_atom": -88}, {"order": "spins opposed in 1/3 of the Np–V pairs at 4.37 Å and none of the Np–Np pairs at 8.77 Å", "energy_meV_per_magnetic_atom": -83}, {"order": "spins opposed in half of the Np–V pairs at 4.37 Å and all of the Np–Np pairs at 8.77 Å", "energy_meV_per_magnetic_atom": -83}, {"order": "parallel spins", "energy_meV_per_magnetic_atom": 0}]}, "structure": {"cell": {"a": 7.665, "c": 8.576}, "sites": [["Cs", "1a", 0, 0, 0], ["Np", "1d", "1/3", "2/3", 0.5], ["V", "1f", "2/3", "1/3", 0.5], ["I", "6l", 0.3696, 0.0238, 0.6983]], "relaxed_in": "r²SCAN+U+rVV10 (U = 1 eV on V)", "starting_structure": "a calculated one from the Alexandria database"}, "ground_state": {"method": "r²SCAN+U+rVV10", "program": "dft", "energy_above_hull_meV_per_atom": 70}, "notes_on_the_results": {"notes": ["By their coarse meshes of k-points, the list's energies can be several meV off.", "Spins are opposed in all of the Np–V pairs at 4.43 Å.", "This is the lowest state found from eight collinear starts. The list's distances and energies, per Np or V atom, are from rougher runs with fewer k-points, on the structure relaxed from parallel spins. With the two compared states relaxed and with the full k-points, this state lies 98 meV per Np or V atom below parallel spins. The list leaves out further states, from −83 up.", "Its bands and formation energy have no values with spin–orbit coupling, since the run with it ended with other moments than the run without, which may or may not be the coupling's doing.", "The sizes of their spin moments in μB with the coupling, and in brackets without it, are: Np 3.72 (3.83), V 2.70 (2.70), net 6.88 (1.00) per formula unit."]}}